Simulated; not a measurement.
{"formula": "Rb2CuVS4", "space_group": "Fddd", "property": "spin–orbit splittings at the band edges", "method": {"name": "r²SCAN with spin–orbit coupling", "program": "dft", "known_error": "In our tests on 11 semiconductors with no atom heavier than tellurium, r²SCAN's split-off energies were typically 5% under the measured ones (in Carrier and Wei, arXiv:cond-mat/0403409), while its gaps are usually too narrow, and its spin splittings have had only one test against measurement (Sakano et al., arXiv:1205.3005)."}, "notes": ["The bands, and so the gap, were made self-consistent with spin–orbit coupling, with no atom moved.", "The crystal has an inversion, which with time reversal keeps every level twofold, so no band's spins are split.", "Coordinates of k are in the reciprocal axes of the conventional cell.", "The remaining notes are on the crystal's structure and ground state.", "r²SCAN+rVV10 puts Cu's and Ag's filled d levels too high, so such a compound's gap is typically 0.6 to 1.1 eV too narrow, and can close."], "structure": {"origin_choice": 2, "cell": {"a": 5.405, "b": 13.221, "c": 23.186}, "sites": [["Rb", "16g", 0.125, 0.125, 0.4462], ["Cu", "8a", 0.125, 0.125, 0.125], ["V", "8b", 0.125, 0.125, 0.625], ["S", "32h", 0.1073, 0.2801, 0.9286]], "relaxed_in": "r²SCAN+rVV10", "starting_structure": "a measured one from the Crystallography Open Database"}, "values": {"r²SCAN_gap_without_the_coupling_eV": 1.46, "r²SCAN_gap_with_the_coupling_eV": 1.46, "valence_top_at": "near k = (0.5, 0, 0.17)", "conduction_bottom_at": "near k = (0, 0, 0.67)", "valence_spin_splitting_meV": 0, "valence_spin_splitting_coefficient_α_eV_Å": 0, "conduction_spin_splitting_meV": 0, "conduction_spin_splitting_coefficient_α_eV_Å": 0}, "ground_state": {"method": "r²SCAN+rVV10", "program": "dft", "energy_above_hull_meV_per_atom": 0, "magnetic_order": "none"}, "notes_on_the_results": {"notes": ["Without the coupling, neither edge is a threefold level that lies clear of the other bands, so no split-off energy is given."]}, "run_times": {"this_property": ["r²SCAN single point (16 atoms, 20 k-points): 7 s on 4 vCPUs (AMD EPYC).", "r²SCAN single point (16 atoms, 160 k-points): 9 s on 16 vCPUs (AMD EPYC).", "r²SCAN single point with band energies (16 atoms, 20 k-points, bands at 44 k-points): 10 s on 16 vCPUs (AMD EPYC).", "r²SCAN single point with band energies, 3 runs (16 atoms, 20 k-points): from 7 s (bands at 7 k-points) to 11 s (bands at 29 k-points) on 4 vCPUs (AMD EPYC), summing to 25 s.", "r²SCAN+SOC single point with band energies (16 atoms, 20 k-points, with a search for the band edges over many further k-points): 18 s on 16 vCPUs (AMD EPYC).", "Together these used 12 vCPU-minutes."]}}